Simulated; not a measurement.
{"formula": "Sc2NiPtSb2", "space_group": "Pm", "property": "spin–orbit splittings at the band edges", "method": {"name": "r²SCAN with spin–orbit coupling", "program": "dft", "known_error": "In our tests on 11 semiconductors with no atom heavier than tellurium, r²SCAN's split-off energies were typically 5% under the measured ones (in Carrier and Wei, arXiv:cond-mat/0403409), while its gaps are usually too narrow, and its spin splittings have had only one test against measurement (Sakano et al., arXiv:1205.3005)."}, "notes": ["The bands, and so the gap, were made self-consistent with spin–orbit coupling, with no atom moved.", "Coordinates of k are in the reciprocal axes of the conventional cell.", "The remaining notes are on the crystal's structure and ground state.", "The ground state's band edges weren't searched for again with spin–orbit coupling, so its gap with that may be too wide. The ground state's two gaps alone don't show whether spin–orbit coupling has inverted the bands.", "With spin–orbit coupling a gap in r²SCAN is usually too narrow, unless the bands are inverted, so it needn't be nearer the real one than the gap without."], "caution": "Some of these results are doubtful; see the notes after them.", "structure": {"cell": {"a": 7.633, "b": 4.397, "c": 14.588, "beta": 99.86}, "sites": [["Sc", "1a", 0, 0, 0], ["Sc", "1a", 0.2443, 0, 0.7513], ["Sc", "1a", 0.4929, 0, 0.5023], ["Sc", "1a", 0.7465, 0, 0.2438], ["Sc", "1b", 0.0025, 0.5, 0.5029], ["Sc", "1b", 0.2449, 0.5, 0.2439], ["Sc", "1b", 0.4996, 0.5, 0.0026], ["Sc", "1b", 0.7553, 0.5, 0.7542], ["Ni", "1a", 0.1847, 0, 0.5648], ["Ni", "1a", 0.6867, 0, 0.0607], ["Ni", "1a", 0.9383, 0, 0.8153], ["Ni", "1b", 0.185, 0.5, 0.0603], ["Pt", "1a", 0.4335, 0, 0.3103], ["Pt", "1b", 0.4366, 0.5, 0.8144], ["Pt", "1b", 0.6861, 0.5, 0.565], ["Pt", "1b", 0.9352, 0.5, 0.3108], ["Sb", "1a", 0.1237, 0, 0.3805], ["Sb", "1a", 0.3706, 0, 0.1178], ["Sb", "1a", 0.6349, 0, 0.8791], ["Sb", "1a", 0.8836, 0, 0.6309], ["Sb", "1b", 0.1168, 0.5, 0.878], ["Sb", "1b", 0.3633, 0.5, 0.6241], ["Sb", "1b", 0.6228, 0.5, 0.375], ["Sb", "1b", 0.8721, 0.5, 0.1182]], "relaxed_in": "r²SCAN", "starting_structure": "a calculated one from the Open Quantum Materials Database"}, "values": {"r²SCAN_gap_without_the_coupling_eV": 0.24, "r²SCAN_gap_with_the_coupling_eV": 0.13, "valence_top_at": "Γ", "conduction_bottom_at": "near k = (0.5, 0.48, −0.5)", "valence_spin_splitting_meV": 0, "valence_spin_splitting_coefficient_α_eV_Å": "under 0.05", "conduction_spin_splitting_meV": 8, "conduction_spin_splitting_coefficient_α_eV_Å": 0.14}, "ground_state": {"method": "r²SCAN", "program": "dft", "energy_above_hull_meV_per_atom": 14, "magnetic_order": "none"}, "notes_on_the_results": {"notes": ["In so narrow a gap the coupling may have inverted the bands, which this calculation doesn't check.", "Without the coupling, the valence edge at Γ has three levels within 53 meV. With it, the second pair of levels there lies 40 meV lower than the first, and the third 454 meV lower. The closest fit to one threefold level has a split-off energy of 432 meV. That doesn't count as a value, since without the coupling another level lies 521 meV lower, and the coupling here may be strong enough to mingle the two.", "Without the coupling, the conduction edge isn't a threefold level that lies clear of the other bands, so it gets no split-off energy.", "Spins at the valence edge: the band's two branches lie within 1 meV of each other. Near Γ they have no splitting that is linear in k, or one with a coefficient under 0.05 eV Å. The fit gives about 0.026, which is too small to be resolved here.", "Spins at the conduction edge: the band's two branches lie 8.4 meV apart. The edge lies 0.030 Å⁻¹ from the zone-boundary point k = (0.5, 0.5, −0.5), where time reversal makes them meet, and 1.4 meV lower than the band there. Near that point they part by 2αk, with a linear coefficient α of 0.14 eV Å roughly across [3 0 1] and next to nothing along it. The spins turn the opposite way to k as k goes round the point, in Dresselhaus's pattern. Their component along any one axis makes up at most 53% of their squared length, with each direction of k weighted by its splitting squared. Rashba's pattern makes up 1% of the spins' squared length, with the same weights.", "The remaining notes are on the crystal's structure and ground state.", "Without spin–orbit coupling, a narrow gap in r²SCAN of a compound of Sb, Te, Hg or Tl can be too wide as well as too narrow."]}, "run_times": {"this_property": ["r²SCAN+SOC single point with band energies (24 atoms, 36 k-points, with a search for the band edges over many further k-points): 4.2 min on 16 vCPUs (AMD EPYC)."]}}